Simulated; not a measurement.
{"formula": "MgNi6P4", "space_group": "P-6m2", "property": "optical response and colour of a metal", "method": {"name": "r²SCAN", "program": "dft", "known_error": "In our tests on 21 metals, its reflectance near 633 nm missed the measured one by 4 percentage points in the median, but by 19 to 28 in copper, TiN and AuAl₂, and in an earlier test by 38 in VN."}, "notes": ["The spectrum is that of independent particles, without local fields or spin–orbit coupling. The free electrons' damping isn't calculated, but taken as 0.1 eV. The transitions between bands are smeared by 0.1 eV, and their lifetimes, which would smooth peaks and dips, are left out.", "A reflectance is a flat surface's at normal incidence, and the colour is that of its mirror reflection in daylight. They and ε are means over polarisations. The film is free-standing and has that mean ε, and the sunlight is AM1.5G. The sphere is far smaller than the wavelength, and a value for a range is a mean over photon energy. The dip is the lowest clear local minimum from 390 to 750 nm, and its place is only rough.", "The lowest plasmon is taken as the first energy at which ε₁ rises through zero with an ε₂ under 2, or under 5 if that zero is sharp. The strongest peak of energy loss can lie far higher. Over 8 eV ε₁ often grazes zero, so the plasmon can be many eV wide, and another zero could have counted. Its energy hasn't been tested against measurement."], "structure": {"cell": {"a": 6.623, "c": 3.415}, "sites": [["Mg", "1a", 0, 0, 0], ["Ni", "3j", 0.5369, 0.4631, 0], ["Ni", "3k", 0.1982, 0.8018, 0.5], ["P", "1c", "1/3", "2/3", 0], ["P", "3k", 0.8173, 0.1827, 0.5]], "relaxed_in": "r²SCAN", "starting_structure": "a calculated one from the Alexandria database"}, "values": {"unscreened_plasma_energy_of_free_electrons_eV": 3.4, "least_unscreened_plasma_energy_over_polarisations_eV": 3.0, "polarisation_of_plasmon_and_onset": "along c", "lowest_plasmon_eV": 20.56, "interband_onset_eV": null, "reflectance_percent": {"450 nm": 40, "550 nm": 45, "633 nm": 47, "650 nm": 49}, "permittivity_at_633_nm": {"ε1": -0.67, "ε2": 13}, "dip_in_reflectance": {"wavelength_nm": 470, "reflectance_percent": 39}, "interband_ε2": {"0.5 eV": 86, "0.75 eV": 59, "1 eV": 46, "1.25 eV": 23, "1.5 eV": 17, "2 eV": 13, "3 eV": 12, "5 eV": 8.6}, "plasmonic_quality_−ε1/ε2_at_633_nm": 0.05, "colour_CIELAB": {"L*": 72, "a*": 3, "b*": 5, "C*": 6}, "sunlight_absorbed_by_an_opaque_piece_percent": 45, "daylight_through_a_10_nm_film_percent": 35, "width_of_hyperbolic_range_eV": 0.0, "absorption_of_a_small_sphere_in_water_um2_per_um3": {"400 to 700 nm": 17, "700 to 1350 nm": 6.8}, "mean_interband_ε2_from_800_to_2500_nm": 44}, "ground_state": {"method": "r²SCAN", "program": "dft", "energy_above_hull_meV_per_atom": 26, "magnetic_order": "none"}, "notes_on_the_results": {"notes": ["The free electrons' plasma energy is 3.40 eV (3.0 across c and 4.1 along c). The plasmon is given for light polarised along c, where the crystal conducts best. That polarisation's ε₁ first rises through zero at 1.71 eV, but with an ε₂ of 12 that is too damped to count as a plasmon. The lowest zero that is sharp, or has little loss, is the plasmon at 20.56 eV.", "Up to 8 eV, the mean ε₂ of the transitions between bands has a local peak of 87 at 0.5 eV. For light polarised along c, the ε₂ of the transitions between bands is already over 1 at 0.3 eV, the lowest energy that is looked at, so no onset is given. A clear window, in which it stays under 1 just above the plasmon, is looked for only where the plasmon lies under 5 eV.", "At 633 nm, by axis, ε is −1.6 + 15i across c and 1.1 + 9.5i along c. Depending on the polarisation, it reflects 51% across c and 39% along c, a contrast of 12 points.", "The absorption of a small sphere of it in water has no strong, clear peak between 0.5 and 5 eV, but rises to 56 μm² per μm³ by 5 eV. The sphere's plasmon needs ε₁ near −3.5 and a small ε₂.", "From 4.14 eV to 5.29 eV, ε₁ is negative for one polarisation and positive for another, and that is the widest of several such stretches. But to count as hyperbolic it has to be larger in size than ε₂ in both, and no such range is 0.05 eV wide. Within that stretch it comes nearest at 4.52 eV, where ε is −2.1 + 9.7i across c and 2.2 + 9.4i along c."]}, "run_times": {"this_property": ["r²SCAN single point with independent-particle optics (11 atoms, 637 k-points, 144 bands, k·p interpolation between the k-points): 1.7 min on 4 vCPUs (AMD EPYC)."]}}